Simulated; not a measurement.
{"film": "amorphous InGaZnO₄", "defect": "one added H", "method": "Plane-wave PAW DFT in VASP 6.6.1, with the potentials In_d, Ga_d_GW, Zn, O and H, at 450 eV, in a periodic amorphous cell of about 72 metal atoms, made self-consistent at the one k-point (¼, ¼, ¼). Each run begins with a rough one in PBEsol, which in a charged cell gives a BRMIX warning, as it starts from neutral atoms. Every run is a single point at a structure that r²SCAN relaxed in our DFT code, in a cell that a learned potential had quenched. A defect's structure is a minimum from a search about one site. It needn't be the lowest there, nor its charge the stable one. The cell has one defect for about 100 O, and a uniform background cancels any charge. Its O are matched to the perfect film's by the least movement, which also names any vacant site, and a distance from the defect is from the nearest of that site and its H. r²SCAN and LAK are meta-GGAs, and HSE06 is a screened hybrid. A quadrupole coupling, as NMR sees it, is C_Q = eQV_zz/h, where V_zz is the largest principal value in size of the electric field gradient at the nucleus, with the atoms at rest and no spin. η is that tensor's asymmetry, from 0 to 1, and near 1 the sign of C_Q means little. Q is 2.85783 for ²H, −25.58 for ¹⁷O, 772 for ¹¹⁵In, 107 for ⁷¹Ga and 122 for ⁶⁷Zn, in mb (Pyykkö, Mol. Phys. 116, 1328, 2018), the last good to 8%. The cores are frozen, so their polarisation is left out. The atoms described are any H, any hydroxyl's O, the nearest metal to any H on metal and, where electrons are trapped, the nearby metal or pair of metals whose spheres gain most s electrons in r²SCAN. Beside an H, those must also match the metals that hold the electrons in our DFT code. If that leaves no O or no metal, the most changed one is added, which is that within 4 Å whose 1s level the defect moves most, up or down. In, Ga and Zn count as bonded to O within 2.65, 2.35 and 2.5 Å, and to H within 2.45, 2.2 and 2.25, and H to O within 1.3.", "film's_making": "The film is modelled by 8 cubic, periodic and stoichiometric cells of 168 atoms, with no surface and no hydrogen of their own. A learned potential cooled each from a melt, at 10 K/ps from 1,900 to 700 K, at no pressure. r²SCAN relaxed the cells to zero pressure, though a cube keeps a shear stress of about 1 GPa, and aged them: it put a vacancy (neutral, and +2) or a proton at each O, or a hydride beside each metal atom, relaxed, undid that and relaxed again, and kept any form that was over 0.04 eV lower with no O–O or metal–metal bond. A wider search can still find lower ones. A sputtered or ALD film isn't made so, and its structure may differ.", "known_errors": "Against PySCF's r²SCAN with all electrons in 11 small molecules, the gradients at In, Ga and Zn were on average 10 to 12% too small with the usual potentials, and 2 to 4% with semicore ones, which free the next s and p shells. With either they were about 4% too small at O, and 3% too large at H. In four cells of amorphous InGaZnO₄, semicore potentials raised In's by 10%, Ga's by 9% and Zn's by 4%. No value here is corrected for that. In five defects' cells with the usual potentials, a cutoff of 600 eV or four k-points moved an element's in r²SCAN by under 1% on average. No larger cell was tried, and no second code has repeated a film.", "lab_check": "Against seven measured couplings of Zn, Ga and O in crystalline oxides and hydroxides, r²SCAN's median miss was 20%, which misses our bar of 15%, LAK's 20% and HSE06's 18%. r²SCAN's were 20 to 26% too small at three Ga, 43% at the one Zn, and up to 17% too large at three O. With semicore potentials, which we tried afterwards, its median miss was 18%. We found none at In or H, or in a film.", "series": "Quadrupole couplings: added H atoms in amorphous InGaZnO₄", "cell": {"name": "cell 6, site 149", "atoms_with_no_defect": "In24 Ga24 Zn24 O96", "side_Å": 12.75, "film's_density_g/cm³": 5.84}, "charge": "+1", "hydrogen_is": "a hydroxyl", "atoms_within_4_Å_of_the_defect_or_described_below,_by_their_numbers_in_this_cell,_xyz_in_Å": "H 168: 0.00 0.00 0.00; O 159: 0.25 0.74 -0.59; O 78: -0.68 -1.03 1.17; Ga 26: 0.39 -0.27 2.46; Zn 54: 1.59 0.22 -1.93; Zn 57: 0.62 2.53 0.51; O 129: 0.26 1.53 2.27; Ga 27: -1.67 1.88 -1.12; O 149: -2.69 0.04 -0.99; O 153: -2.08 1.90 0.87; Ga 33: -1.37 -2.61 0.46; In 4: -2.78 -0.14 1.17; In 19: -1.53 -0.86 -2.50; O 98: 0.57 -1.20 -2.89; O 144: -1.31 -2.62 -1.36; O 115: 2.16 -0.79 2.41; O 112: -1.34 1.26 -2.90; O 114: -0.49 3.32 -0.98; O 162: 1.97 -2.88 -0.56; Zn 69: 0.53 -2.99 -2.00; O 166: 2.43 2.90 -0.48; O 121: 3.55 0.07 -1.69; In 6: 2.49 -2.70 1.42", "about_this_form": ["The film doesn't go back once this defect is undone, so its changes include a lasting rearrangement."], "nuclei": [{"nucleus": "²H of atom 168", "is": "a hydroxyl's H", "neighbours_(and_how_many_O_each_metal_has)": "nearest O at 0.983 and 1.70 Å; its O has Zn at 1.96 Å (4 O), Zn at 2.14 Å (5 O), Ga at 2.30 Å (6 O)", "C_Q_MHz": {"r²SCAN": 0.231, "LAK": 0.23, "HSE06": 0.232}, "η": {"r²SCAN": 0.02, "LAK": 0.02, "HSE06": 0.02}}, {"nucleus": "¹⁷O of atom 159", "is": "a hydroxyl's O", "neighbours_(and_how_many_O_each_metal_has)": "Zn at 1.96 Å (4 O), Zn at 2.14 Å (5 O), Ga at 2.30 Å (6 O); H at 0.983 Å", "from_the_defect_Å": 0.98, "in_the_perfect_film": "Ga at 1.83 Å (4 O), Zn at 1.89 Å (4 O), Zn at 2.05 Å (5 O)", "moved_from_there_Å": 0.67, "in_the_perfect_film_in_r²SCAN": {"C_Q_MHz": 3.85, "η": 0.77}, "C_Q_MHz": {"r²SCAN": -4.57, "LAK": -4.81, "HSE06": -4.66}, "η": {"r²SCAN": 0.71, "LAK": 0.64, "HSE06": 0.71}}, {"nucleus": "⁷¹Ga of atom 26", "is": "the most changed metal within 4 Å", "neighbours": "O at 1.82, 1.84, 1.84 and 1.90 Å; nearest metal In at 3.01 Å", "from_the_defect_Å": 2.5, "in_the_perfect_film": "O at 1.82, 1.83, 1.84 and 1.85 Å; nearest metal Zn at 2.81 Å", "moved_from_there_Å": 1.08, "in_the_perfect_film_in_r²SCAN": {"C_Q_MHz": 9.0, "η": 0.49}, "C_Q_MHz": {"r²SCAN": 9.7, "LAK": 9.9, "HSE06": 10.1}, "η": {"r²SCAN": 0.4, "LAK": 0.38, "HSE06": 0.4}}], "other_atoms_within_4_Å": {"columns": "the atom (and its neighbours), its distance from the defect in Å, C_Q in MHz in the perfect film in r²SCAN, the same here in r²SCAN, LAK and HSE06, and η here in r²SCAN", "rows": ["O 78 (InGa2) 1.70 4.98 -4.77 -4.51 -4.95 0.57", "Zn 54 (4 O) 2.51 20.3 -15.2 -15.4 -15.8 0.96", "Zn 57 (5 O) 2.66 15.4 15.8 16.3 16.0 0.65", "O 129 (InGaZn2) 2.75 2.39 -2.55 -2.43 -2.63 0.80", "Ga 27 (6 O, was 5 O) 2.75 21.8 18.6 18.9 19.2 0.48", "O 149 (In3Ga) 2.86 1.46 1.62 1.48 1.74 0.39", "O 153 (In3Ga) 2.95 -2.51 -2.25 -2.16 -2.29 0.49", "Ga 33 (4 O) 2.99 18.9 18.0 18.0 18.9 0.47", "In 4 (6 O) 3.02 168 201 199 212 0.73", "In 19 (5 O) 3.05 -109 120 118 124 0.82", "O 98 (InZn3) 3.18 -1.27 -1.34 -1.23 -1.45 0.76", "O 144 (InGaZn) 3.23 -3.19 -3.29 -3.06 -3.46 0.70", "O 115 (In2GaZn) 3.33 -2.81 -2.95 -2.77 -3.03 0.85", "O 112 (InGa2) 3.43 5.72 5.65 5.38 5.81 0.43", "O 114 (GaZn2) 3.50 -3.24 -2.93 -2.69 -3.07 0.87", "O 162 (InGaZn) 3.54 5.52 5.60 5.19 5.86 0.88", "Zn 69 (4 O) 3.63 -19.7 -19.5 -19.9 -20.2 0.92", "O 166 (InGaZn2) 3.81 3.64 2.78 2.54 2.97 0.45", "O 121 (InZn3) 3.93 2.99 3.23 3.01 3.35 0.34", "In 6 (5 O) 3.93 -179 -194 -190 -205 0.67"]}, "run_times": ["r²SCAN ground state, with core levels and field gradients, in VASP, 2 runs (168 to 169 atoms): 497 to 714 s each on 16 vCPUs (AMD EPYC, Intel Xeon).", "LAK ground state, with core levels and field gradients, in VASP (169 atoms): 710 s on 16 vCPUs (AMD EPYC).", "HSE06 ground state, with core levels and field gradients, in VASP (169 atoms): 3,873 s on 16 vCPUs (AMD EPYC)."]}